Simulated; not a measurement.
{"step": "Al(N(CH3)2)(CH3O)* → Al(CH3O)* + N(CH3)2*", "face": "D0₂₃-ZrAl₃(110)", "about": "Part of a network of reactions for the thermal atomic layer deposition of ZrAl3 on itself. The slab was cut from the crystal at rev-vdW-DF2's lattice (a = 4.007, c = 17.296 Å), and is 8.6 Å thick, with its lowest 57% of atoms held and Al outermost. In rev-vdW-DF2 it had the lowest surface energy of 26 endings of 5 low-index faces that aren't polar, each in its smallest cell, at chemical potentials midway between those of the film's equilibria with its two neighbouring solids. In rev-vdW-DF2's tests of this slab with Cl, CO and an adatom, a finer k-mesh than the energies' moved an energy of adsorption by up to 0.03 eV (1.9%), a wider cell (where the site was the same) by 0.01 eV (0.7%), and more held layers by 0.05 eV (3.6%), where the percentages are of those energies' mean size. The film is taken to be this form of the crystal, though it may grow in another, or be amorphous.", "method": "Plane-wave PAW DFT in our DFT code. rev-vdW-DF2 made the structures and vibrations, from starts that learned potentials proposed, and r²SCAN+rVV10, optB88-vdW and RPBE are single points on those structures. optB88-vdW is close kin to rev-vdW-DF2, so their agreement shows little, and RPBE has no dispersion, so it binds large fragments too weakly. A star marks what is adsorbed. Each fragment is alone in its cell on a clean face, where a film that grows is crowded and rough. Energies are electronic, with no zero-point energy unless they say so. The slab is Al66Zr18, with its lowest 48 atoms held, in a cell of 1.47 nm² by 27.5 Å, with a dipole correction. Its k-mesh is 2×2 shifted for structures and 3×3 shifted for energies, which are extrapolated from a Gaussian smearing of 0.2 eV. Each energy had a search for lower electronic states. rev-vdW-DF2's also tested for a magnet, and the other methods have spin only where it found one. Wavenumbers are with the slab held still, so by the reduced mass the stretch of a bond to one of its atoms is too low, by up to about half where that atom is much the lighter. Reactants and products are each at their lowest found, and apart, from runs that aren't among those timed here. Atoms count as bonded within 1.22 times the sum of their covalent radii plus 0.1 Å, and hollows of different stacking aren't told apart.", "search": "The learned potential PET-MAD began 18 scans and 40 guesses with the bonds half made, and refined the lowest, which it also tried at 24 other places. Another learned potential climbed from 32 copies of the lowest tops. DFT tried 4 of the lowest paths, and a lower one may exist. Moves between sites and conformers are taken to be faster than the step. One calculator jumped between all these structures, which is the likely cause of any warning on its trajectory's energy.", "known_errors": ["Against 15 barriers of small molecules on Ru, Rh, Ir and NiAl, derived from measurements (three are those of functionals that match molecular beams, one of them RPBE), the mean absolute error was 0.41 eV (46% of the mean size) in rev-vdW-DF2, 0.50 (55%) in r²SCAN+rVV10, 0.35 (39%) in optB88-vdW and 0.16 (18%) in RPBE. On average rev-vdW-DF2 put the 7 from the gas 0.56 eV (77%) too low, the 5 splittings on the surface 0.29 eV (31%) too low and the 3 recombinations 0.28 eV (22%) too high. In rev-vdW-DF2, 29 differences between them of over 0.2 eV (0.87 on average) were 58% off, and 86% had the right sign. So rev-vdW-DF2 missed our pass mark (0.2 eV and 25%, with differences under 50% off and 85% right in sign). RPBE met it. Trends between faces are barely tested. No measured case had a halogen, a precursor or a large ligand, or was on Mo or a silicide.", "In all 26 whole reactions that were checked against tabulated enthalpies (of metal halides, carbonyls and RuO₄), all four methods put the way from the gaseous precursor to the film too far uphill, by a mean 1.6 to 1.9 eV a molecule (47% to 57% of the mean size). Their spread doesn't show this error, and how it's shared among the steps is unknown.", "A random 162 steps were searched again on PET-MAD alone, about three times as hard and from another seed. In rev-vdW-DF2 its top was over 0.1 eV lower (about 14% of a typical barrier) in 24, and that much higher in 11. Only 10 of the lower ones were converged saddles that lead to the products, and those were at most 0.5 eV lower.", "As a test of the program alone, VASP made r²SCAN+rVV10 single points on the same structures for 1099 steps of smaller fragments without spin. Its barriers differed from our DFT code's by a mean 0.004 eV (0.6% of their mean size), and by at most 0.03."], "outcome": "The top is a saddle that was converged on DFT's forces, with a negative curvature along its mode. DFT relaxations from its two sides gave the structures before and after it. Those could stop at 0.05 eV/Å, so either may be a shelf and no true minimum.", "top_above_the_reactants_eV": {"rev-vdW-DF2": 0.87, "r²SCAN+rVV10": 1.0, "optB88-vdW": 0.86, "RPBE": 0.84, "range": "0.16 eV, 18% of their mean size (0.14 eV without RPBE)"}, "reaction_energy_eV": {"rev-vdW-DF2": 0.02, "r²SCAN+rVV10": -0.02, "optB88-vdW": 0.04, "RPBE": 0.06, "range": "0.08 eV, of values near zero (0.06 eV without RPBE)", "signs": "too near zero to tell"}, "rates": {"about": "By transition-state theory, at kT/h over the highest in free energy of the top and the two sides, with no tunnelling, diffusion or count of equivalent paths. Where two fragments meet, a constant is per site, and is to be multiplied by both coverages. The adsorbate's atoms vibrate harmonically on a rigid slab, with imaginary modes and those under 50 cm⁻¹ raised to that, which understates the entropy of what is loosely bound.", "°C": [200, 300, 400], "forward": {"rev-vdW-DF2_zero_point_change_to_the_top_eV": -0.05, "rev-vdW-DF2_prefactor_over_the_top_at_300_°C_per_s": "2.0e+13", "log10_rate_constant_per_s": {"rev-vdW-DF2": [4.5, 6.1, 7.2], "r²SCAN+rVV10": [3.1, 4.9, 6.2], "optB88-vdW": [4.6, 6.2, 7.3], "RPBE": [4.8, 6.3, 7.4], "range": [1.7, 1.4, 1.2], "range_without_RPBE": [1.5, 1.3, 1.1]}}, "backward": {"rev-vdW-DF2_zero_point_change_to_the_top_eV": -0.05, "rev-vdW-DF2_prefactor_over_the_top_at_300_°C_per_s": "2.9e+13", "log10_rate_constant_per_s": {"rev-vdW-DF2": [4.9, 6.4, 7.5], "r²SCAN+rVV10": [3.1, 4.9, 6.2], "optB88-vdW": [5.2, 6.7, 7.8], "RPBE": [5.6, 7.0, 8.0], "range": [2.5, 2.1, 1.8], "range_without_RPBE": [2.1, 1.8, 1.6]}}}, "in_rev-vdW-DF2": {"apart": {"Al(N(CH3)2)(CH3O)*": "Al to 4 Al and 1 Zr; N to 1 Al; O to 1 Al", "Al(CH3O)*": "Al to 4 Al and 1 Zr; O to 1 Al", "N(CH3)2*": "N to 2 Al"}, "along_the_path": {"before": {"eV_against_the_top_on_the_structures_mesh": -0.89, "parting_Al1–N6_Å": 1.93, "bonded": "Al to 4 Al and 1 Zr; N to 1 Al; O to 1 Al"}, "top": {"eV_against_the_top_on_the_structures_mesh": 0.0, "parting_Al1–N6_Å": 3.15, "bonded": "Al to 4 Al and 1 Zr; N to 1 Al; O to 1 Al"}, "after": {"eV_against_the_top_on_the_structures_mesh": -0.82, "parting_Al1–N6_Å": 4.22, "bonded": "Al to 3 Al and 1 Zr; N to 2 Al; O to 1 Al"}}, "at_the_top": {"bonds_to_the_slab_Å": {"Al1–Al(s)": [2.57, 2.73, 3.03, 3.13], "Al1–Zr(s)": [2.73], "N6–Al(s)": [1.86], "O15–Al(s)": [1.97]}, "own_bonds_Å": {"C2–N6": 1.45, "N6–C7": 1.45, "Al1–O15": 1.84, "C11–O15": 1.44}, "bader_charge_e": -1.33, "bader_charges_e": {"Al1": 0.41, "C2": 0.34, "N6": -1.37, "C7": 0.34, "C11": 0.46, "O15": -1.47}, "work_function_eV": {"clean": 4.21, "with_it": 3.75}, "d_band_centre_of_the_bonded_atoms_when_clean_eV": 1.24, "largest_move_of_a_slab_atom_Å": 0.31, "wavenumbers_cm-1": "130i 55 69 82 83 99 106 140 186 207 220 224 228 260 273 305 486 507 940 984 1042 1068 1110 1128 1143 1147 1225 1385 1406 1411 1416 1424 1435 1440 1441 1458 2832 2840 2859 2884 2920 2961 2984 2997 3022", "structure_Å": "Al1 0.00 0.00 1.09; C2 -2.71 -1.74 2.63; H3 -2.09 -1.62 3.54; H4 -2.17 -2.40 1.93; H5 -3.64 -2.26 2.94; N6 -2.98 -0.46 2.00; C7 -3.68 0.44 2.91; H8 -3.86 1.41 2.43; H9 -3.09 0.62 3.83; H10 -4.66 0.03 3.23; C11 2.45 -0.30 2.78; H12 1.88 -0.31 3.72; H13 3.29 -1.01 2.85; H14 2.85 0.71 2.60; O15 1.59 -0.70 1.70; Zr(s) -0.50 -0.57 -1.53; Al(s) 1.50 1.45 -1.25; Al(s) -1.08 2.15 0.17; Al(s) -2.89 -0.06 0.19; Al(s) 2.16 -1.11 -0.14"}}, "run_times": ["a search for a fragment's poses with the learned potential PET-MAD (99 atoms): 752 s on 16 vCPUs (Intel Xeon).", "a search for a step's saddles with the learned potential PET-MAD (99 atoms): 1,749 s on 16 vCPUs (AMD EPYC).", "rev-vdW-DF2 search for a saddle and its ends in our DFT code, with the learned potential PET-MAD choosing the steps, 2 runs (99 atoms): 421 to 695 s each on 16 vCPUs (AMD EPYC).", "rev-vdW-DF2 relaxation of a slab in our DFT code (84 atoms): 34 s on 16 vCPUs (Intel Xeon).", "rev-vdW-DF2 single point on a slab in our DFT code, with a search for lower electronic states, 3 runs (84 to 99 atoms): 20 to 367 s each on 16 vCPUs (AMD EPYC, Intel Xeon).", "r²SCAN+rVV10 single point on a slab in our DFT code, with a search for lower electronic states, 2 runs (84 to 99 atoms): 112 to 244 s each on 16 vCPUs (AMD EPYC).", "optB88-vdW single point on a slab in our DFT code, with a search for lower electronic states, 2 runs (84 to 99 atoms): 71 to 128 s each on 16 vCPUs (AMD EPYC, Intel Xeon).", "RPBE single point on a slab in our DFT code, with a search for lower electronic states, 2 runs (84 to 99 atoms): 30 to 32 s each on 16 vCPUs (AMD EPYC).", "searches for saddles and their ends with a learned potential, and not DFT (99 atoms): 70 s on one shared H100.", "rev-vdW-DF2 force constants of an adsorbate by finite differences in our DFT code, 3 runs (99 atoms): 385 to 839 s each on 16 vCPUs (AMD EPYC, Intel Xeon)."]}